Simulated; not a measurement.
{"material": "amorphous Hf₆₂Y₂₃Zr₁₅ oxide", "family": "amorphous high-κ oxides", "design": {"base": "Hf", "second": "Zr", "second_percent": 15, "third": "Y", "third_percent": 23, "fourth": null, "fourth_percent": 0, "nitrogen": 0}, "nominal_atomic_percent": {"Hf": 21.49, "O": 65.34, "Y": 7.97, "Zr": 5.2}, "method": "One cell of this glass, which learned potentials quenched from the melt and DFT then relaxed. One cell's values scatter about the glass's. Springs kept the hot anions from pairing. So fast a quench leaves more disorder than a real glass has, and the composition may really crystallise or unmix. VASP then calculated the cells in r²SCAN+rVV10 at one k-point, without spin. A cell counts as relaxed if no force is over 0.15 eV/Å. A learned potential proposes how the ions follow a strain or a field, and directions in which it slides are pinned. That can leave one cell's modulus a fifth too high. The moduli are Voigt's averages, an upper bound. Neighbours are counted within 1.32 times the cation's usual distance to its three nearest anions, and their means are over the cations. The mean bond length averages each kind of bond's median. The formation energy is from the elements' crystals and molecules, whose runs had their own cutoff and k-meshes, with no correction. The electrons' responses are plain r²SCAN's. The spectrum is of independent electrons on a finer mesh, with the empty bands raised by HSE06's shift. Tauc's line is fitted where α is 30,000 to 200,000 per cm, and no gap is given where it ends well below the cells' lowest transitions. The index is at 633 nm, from ε∞ in a finite field, with that spectrum's dispersion.", "check_against_measurements": {"summary": "Against measurements on dense films and bulk glasses of oxides and oxynitrides, this method's mean error, and its root-mean-square error in a change, were: density 1% low and 5% (45 cases); Young's modulus 18% low and 21% (29 cases); index 1% high and 3% (34 cases); dielectric constant κ 3% low and 37% (76 cases); Tauc gap 13% low and 23% (31 cases, and 1 with no value). Over amorphous materials of all sorts, they were 1% high and 2% for 50 bond lengths, and 1% high and 13% for 53 coordination numbers. No formation energy or thermal conductivity was compared.", "properties": {"density": {"bar": "met", "least_change_taken_as_resolved": "12%"}, "Young's modulus": {"bar": "missed, with an error in a change of 21% (23% among films), against a bar of 11% and 64% for predicting no change", "least_change_taken_as_resolved": "26%"}, "refractive index": {"bar": "missed, with an error in a change of 4.1% among films, against a bar of 3.5% and 19% for predicting no change", "least_change_taken_as_resolved": "7%"}, "dielectric constant κ": {"bar": "missed, with an error in a change of 37% (45% among films), against a bar of 15% and 90% for predicting no change", "least_change_taken_as_resolved": "57%"}, "Tauc gap": {"bar": "missed, with an error in a change of 23%, against a bar of 9% and 39% for predicting no change", "least_change_taken_as_resolved": "26%"}, "mean bond length": {"bar": "missed, with an error in a change of 2.7% among films, against a bar of 2% and 22% for predicting no change", "least_change_taken_as_resolved": "4%"}, "mean coordination number": {"bar": "missed, with an error in a change of 13% (15% among films), against a bar of 10% and 69% for predicting no change", "least_change_taken_as_resolved": "17%"}}}, "atoms_in_the_cell": {"Hf": 22, "O": 66, "Y": 8, "Zr": 5}, "density_g_per_cm3": 7.809, "youngs_modulus_gpa": 139.869, "mean_coordination": 6.343, "mean_bond_length_angstrom": 2.15, "formation_energy_ev_per_atom": -3.756, "static_dielectric_constant": 17.977, "refractive_index": 2.063, "tauc_gap_ev": 5.483, "bulk_modulus_gpa": 126.536, "shear_modulus_gpa": 53.151, "electronic_dielectric_constant": 4.133, "hse06_gap_between_levels_at_gamma_ev": 5.198, "failures": [], "structure_from_the_learned_potential": {"cubic_cell_side_angstrom": 10.96, "positions_angstrom": {"Hf": [[3.191, 4.051, 8.551], [3.507, 9.058, 1.099], [9.182, 5.593, 10.713], [2.299, 0.636, 10.29], [1.79, 5.727, 0.958], [1.849, 2.832, 2.396], [8.21, 7.449, 8.132], [6.82, 7.85, 4.118], [10.158, 9.584, 5.774], [4.688, 3.091, 0.894], [9.32, 10.685, 8.691], [0.753, 6.349, 8.851], [0.364, 8.969, 0.132], [6.193, 2.488, 3.975], [8.799, 10.459, 2.948], [6.721, 2.389, 8.746], [6.377, 4.708, 6.638], [9.7, 6.304, 5.394], [6.88, 7.895, 0.865], [7.57, 5.078, 2.539], [4.613, 7.467, 6.548], [0.196, 2.719, 8.735]], "O": [[2.599, 9.123, 3.137], [7.5, 9.019, 2.457], [3.264, 4.399, 1.722], [7.935, 3.49, 3.773], [4.826, 2.865, 8.066], [0.194, 1.71, 2.182], [1.182, 9.332, 5.503], [1.13, 4.593, 7.898], [2.707, 3.012, 6.724], [3.082, 0.433, 8.42], [4.452, 5.549, 7.558], [5.973, 1.987, 10.635], [2.364, 5.588, 9.888], [0.006, 6.652, 10.913], [3.0, 1.977, 0.844], [3.154, 10.736, 6.005], [8.034, 5.929, 6.679], [0.047, 1.087, 9.97], [1.451, 7.765, 7.842], [10.111, 3.845, 9.944], [8.808, 0.348, 6.639], [2.164, 3.912, 4.122], [8.169, 9.304, 4.902], [8.446, 6.599, 1.382], [6.942, 9.555, 10.706], [8.476, 1.472, 9.292], [3.302, 6.946, 5.168], [6.147, 7.493, 7.996], [5.339, 1.048, 5.288], [6.829, 4.425, 8.682], [7.513, 6.759, 10.088], [1.82, 10.386, 0.983], [5.768, 4.08, 2.414], [5.206, 3.851, 5.089], [9.666, 7.877, 6.772], [2.067, 2.621, 9.443], [10.465, 7.909, 4.27], [9.688, 6.177, 8.785], [5.869, 6.385, 5.281], [10.103, 4.287, 5.118], [4.943, 7.7, 0.076], [0.805, 6.09, 5.629], [0.591, 4.202, 1.372], [3.871, 8.768, 7.854], [4.481, 4.233, 10.244], [10.884, 2.47, 6.779], [8.361, 4.088, 0.948], [5.231, 1.563, 2.477], [4.172, 10.487, 10.732], [10.19, 0.121, 4.322], [1.502, 9.793, 9.601], [9.756, 9.068, 9.808], [7.579, 0.85, 4.283], [5.052, 9.629, 2.252], [8.266, 0.827, 1.591], [2.031, 7.796, 0.57], [8.225, 6.38, 4.021], [2.549, 1.203, 3.491], [10.937, 10.402, 7.508], [2.151, 6.42, 2.82], [10.323, 9.7, 1.79], [7.333, 2.883, 6.592], [5.602, 9.069, 5.374], [5.94, 0.526, 7.783], [7.743, 9.494, 7.968], [6.046, 6.736, 2.534]], "Y": [[6.208, 0.205, 1.011], [1.012, 10.746, 3.05], [9.15, 2.273, 5.375], [4.046, 5.316, 3.708], [5.423, 6.049, 9.581], [4.094, 10.669, 3.978], [9.702, 2.294, 0.667], [5.496, 9.656, 9.023]], "Zr": [[1.072, 4.064, 5.801], [3.962, 1.417, 6.839], [2.006, 9.712, 7.51], [1.56, 7.61, 4.33], [6.968, 10.738, 6.028]]}}, "structure_relaxed_by_dft": {"cubic_cell_side_angstrom": 10.936, "positions_angstrom": {"Hf": [[3.185, 4.048, 8.527], [3.497, 9.036, 1.111], [9.155, 5.578, 10.683], [2.285, 0.636, 10.27], [1.782, 5.716, 0.947], [1.84, 2.831, 2.393], [8.182, 7.446, 8.128], [6.81, 7.838, 4.11], [10.138, 9.565, 5.766], [4.675, 3.073, 0.891], [9.298, 10.668, 8.673], [0.743, 6.334, 8.825], [0.36, 8.94, 0.132], [6.185, 2.479, 3.958], [8.784, 10.433, 2.942], [6.711, 2.394, 8.722], [6.343, 4.682, 6.631], [9.667, 6.282, 5.401], [6.861, 7.874, 0.868], [7.555, 5.064, 2.537], [4.605, 7.455, 6.532], [0.197, 2.717, 8.714]], "O": [[2.604, 9.107, 3.133], [7.502, 8.986, 2.45], [3.253, 4.39, 1.706], [7.929, 3.475, 3.756], [4.851, 2.921, 7.976], [0.186, 1.706, 2.198], [1.187, 9.328, 5.481], [1.123, 4.574, 7.886], [2.693, 3.0, 6.711], [3.099, 0.433, 8.414], [4.431, 5.55, 7.541], [5.942, 1.965, 10.592], [2.376, 5.588, 9.858], [0.012, 6.636, 10.881], [2.983, 1.972, 0.84], [3.171, 10.7, 5.991], [8.002, 5.918, 6.676], [0.054, 1.075, 9.95], [1.44, 7.743, 7.798], [10.095, 3.848, 9.919], [8.797, 0.342, 6.628], [2.164, 3.917, 4.105], [8.151, 9.28, 4.889], [8.441, 6.584, 1.387], [6.927, 9.527, 10.674], [8.472, 1.488, 9.27], [3.289, 6.919, 5.161], [6.122, 7.488, 7.993], [5.338, 1.057, 5.276], [6.828, 4.425, 8.679], [7.481, 6.745, 10.076], [1.809, 10.358, 0.984], [5.756, 4.067, 2.396], [5.194, 3.845, 5.065], [9.629, 7.871, 6.766], [2.069, 2.61, 9.42], [10.436, 7.885, 4.274], [9.659, 6.163, 8.759], [5.857, 6.367, 5.274], [10.071, 4.276, 5.103], [4.919, 7.684, 0.097], [0.8, 6.074, 5.635], [0.568, 4.2, 1.374], [3.853, 8.736, 7.849], [4.469, 4.202, 10.206], [10.864, 2.457, 6.76], [8.322, 4.075, 0.93], [5.214, 1.551, 2.464], [4.164, 10.466, 10.726], [10.164, 0.129, 4.319], [1.497, 9.767, 9.58], [9.724, 9.024, 9.772], [7.556, 0.832, 4.257], [5.07, 9.582, 2.253], [8.254, 0.82, 1.577], [2.029, 7.778, 0.563], [8.209, 6.364, 4.014], [2.551, 1.212, 3.485], [10.916, 10.37, 7.501], [2.148, 6.423, 2.801], [10.304, 9.669, 1.789], [7.326, 2.868, 6.566], [5.589, 9.05, 5.374], [5.921, 0.542, 7.772], [7.706, 9.491, 7.948], [6.037, 6.711, 2.532]], "Y": [[6.199, 0.198, 1.004], [1.014, 10.722, 3.054], [9.145, 2.249, 5.344], [4.046, 5.318, 3.691], [5.387, 6.046, 9.567], [4.096, 10.649, 3.969], [9.681, 2.297, 0.672], [5.468, 9.641, 9.008]], "Zr": [[1.071, 4.05, 5.785], [3.962, 1.412, 6.83], [2.006, 9.69, 7.498], [1.554, 7.595, 4.333], [6.949, 10.71, 6.024]]}}, "run_times": ["melt and quench on the learned potential PET-MAD-S 1.6 (with VASP's single points, to correct its pressure), 6 runs (98 to 104 atoms): 5,106 to 13,746 s each on 4 vCPUs (AMD EPYC, Intel Xeon).", "r²SCAN+rVV10 relaxation in VASP, 6 runs (98 to 104 atoms): 278 to 413 s each on 16 vCPUs (AMD EPYC, Intel Xeon).", "r²SCAN response to a field in VASP, 4 runs (98 to 101 atoms): 1,127 to 1,683 s each on 16 vCPUs (AMD EPYC, Intel Xeon).", "r²SCAN+rVV10 force constants in VASP, 4 runs (98 to 101 atoms): 538 to 784 s each on 16 vCPUs (AMD EPYC, Intel Xeon).", "r²SCAN+rVV10 elastic constants in VASP, 6 runs (98 to 104 atoms): 872 to 1,500 s each on 16 vCPUs (AMD EPYC, Intel Xeon).", "HSE06 levels in VASP, 4 runs (98 to 101 atoms): 173 to 401 s each on 16 vCPUs (AMD EPYC, Intel Xeon).", "r²SCAN optical spectrum in VASP, 4 runs (98 to 101 atoms): 646 to 972 s each on 16 vCPUs (AMD EPYC, Intel Xeon)."]}